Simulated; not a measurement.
{"formula": "Mg2Cu3Ge2", "space_group": "C2/m", "property": "orbital make-up of the electronic states", "method": {"name": "r²SCAN, with Löwdin's projections of the states", "program": "our DFT code", "known_error": "In our tests on 61 crystals, our DFT code and VASP agreed within 0.05 eV on a centre and 1 point on a share nine times in ten, but another choice of orbitals often changes a share by 10 to 60% of itself, and typically moves a centre by 0.1 eV, or by 0.3 for an early metal's d and 0.7 for a metal's p."}, "notes": ["Our DFT code projects the states on free atoms' orbitals, made orthogonal by Löwdin's method, and our own script averages over energy, so counts and shares are approximate.", "A shell's centre is the mean energy of the middle 80% of its filled states, over all its element's atoms, and its marks are the means around their 10% and 90% points. Its count includes its share of the bonds, so a formally empty shell has one too.", "Energies are from the Fermi level, and states are counted down to −12 eV, or −17 for Ge 4s and Ge 4p. A shell may have gaps between its marks, so its centre is a mean and needn't be a level. Weight in a distant band can pull a mark far out, and the centre too.", "Densities of states are of both spins, and are converged to about 5%, except beside narrow peaks and in dips. Those at the Fermi level are averaged over about 0.1 eV, so beside a steep edge they take in its tail.", "The rest of the states lies in shells that aren't named, such as most elements' outer s, or in no orbital, as between the atoms. Most metals' empty p shells aren't projected on, so their neighbours' counts and shares take in part of that weight."], "structure": {"cell": {"a": 9.543, "b": 3.938, "c": 6.328, "beta": 113.96}, "sites": [["Mg", "4i", 0.366, 0, 0.2477], ["Cu", "2a", 0, 0, 0], ["Cu", "4i", 0.1077, 0, 0.4307], ["Ge", "4i", 0.3505, 0, 0.7859]], "relaxed_in": "r²SCAN", "starting_structure": "a calculated one from the Alexandria database"}, "values": {"filled_shells": {"Cu 3d": {"electrons_per_atom": 9.8, "centre_eV": -3.6, "lower_mark_eV": -4.7, "upper_mark_eV": -2.5}, "Ge 4s": {"electrons_per_atom": 1.7, "centre_eV": -9.01, "lower_mark_eV": -11.2, "upper_mark_eV": -2.7}, "Ge 4p": {"electrons_per_atom": 3.8, "centre_eV": -3.61, "lower_mark_eV": -6.5, "upper_mark_eV": -0.8}}, "states_at_the_fermi_level_per_eV_per_atom": 0.29, "mean_states_per_eV_per_atom_in_ranges_from_the_fermi_level": {"−1.5 to 0 eV": 0.3, "−0.3 to 0 eV": 0.29, "0 to 0.3 eV": 0.29, "0 to 1.5 eV": 0.29}, "shares_at_the_fermi_level_percent": {"Ge 4p": 46, "Cu 3d": 16, "Ge 4s": 6, "the rest": 32}, "states_at_the_fermi_level_per_eV_per_atom_of_its_element": {"Cu 3d": 0.11, "Ge 4s": 0.058, "Ge 4p": 0.47}}, "ground_state": {"method": "r²SCAN", "program": "our DFT code", "energy_above_hull_meV_per_atom": 101, "magnetic_order": "none"}, "notes_on_the_results": {"notes": ["Within 1.5 eV of the Fermi level the density of states, per eV and atom and averaged over about 0.1 eV, is highest (0.45) at the lower end of that range. Within 1.5 eV of the Fermi level it is lowest (0.24) at the upper end of that range."]}, "run_times": {"this_property": ["Our DFT code, r²SCAN single point with density of states (7 atoms, 600 k-points, 3,888-point k-mesh for the density of states): 86 s on 16 vCPUs (Intel Xeon)."]}}